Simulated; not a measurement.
{"series": "β-Hydride elimination from nBu in MMe3(nBu), in the gas", "what_changes": "the central atom, M", "about": "These values are gathered from the members' own records, and the series may have further members that aren't given here. A pair of members is compared in the methods that have both. The methods disagree on it if two put it in opposite orders, each by more than any stated margin, and it's otherwise too close to tell if one is within that margin. Signs are counted likewise. A percentage is null where the mean size is within the margin. Agreement between methods doesn't show that they're right.", "quantities": [{"quantity": "the reaction's enthalpy at 298 K, in kJ/mol", "methods_and_checks": ["Single points, in Gaussian bases, on PBE0-D3(BJ) structures, with shared vibrational and spin–orbit terms. CCSD(T) is in a triple-zeta basis, with MP2's correction to quadruple zeta. A member may never have been made. The check that follows covers only the members that are marked as within it. On 16 measured enthalpies of reductive elimination (of H2, CH4, SiH4 or a halogen, mostly from groups 13 and 14), ωB97M-V is off by a mean of 11 kJ/mol (3.7%), and passes the marks that were set beforehand."], "members": [{"member": "SiMe3(nBu)", "ωB97M-V": 120.9, "PBE0-D3(BJ)": 130.6, "r²SCAN-D4": 121.6, "ωB97M(2)": 120.9, "CCSD(T)": 117.1}, {"member": "GeMe3(nBu)", "ωB97M-V": 107.6, "PBE0-D3(BJ)": 117.3, "r²SCAN-D4": 108.0, "ωB97M(2)": 110.0, "CCSD(T)": 107.9}, {"member": "SnMe3(nBu)", "ωB97M-V": 99.3, "PBE0-D3(BJ)": 108.7, "r²SCAN-D4": 99.4, "ωB97M(2)": 101.6, "CCSD(T)": 100.4}], "agreement": {"margin": 4.0, "all methods": {"on_each_member's_sign": {"agree": 3, "disagree": 0}, "on_each_pair's_order": {"agree": 3, "disagree": 0}}, "PBE0-D3(BJ) against ωB97M-V": {"on_each_member's_sign": {"agree": 3, "disagree": 0}, "on_each_pair's_order": {"agree": 3, "disagree": 0}, "mean_difference": 9.6, "mean_absolute_difference_as_percent_of_the_mean_size": 8.8, "mean_absolute_difference_in_changes_between_members_as_percent_of_their_mean_size": 1.4}, "r²SCAN-D4 against ωB97M-V": {"on_each_member's_sign": {"agree": 3, "disagree": 0}, "on_each_pair's_order": {"agree": 3, "disagree": 0}, "mean_difference": 0.4, "mean_absolute_difference_as_percent_of_the_mean_size": 0.4, "mean_absolute_difference_in_changes_between_members_as_percent_of_their_mean_size": 2.8}, "ωB97M(2) against ωB97M-V": {"on_each_member's_sign": {"agree": 3, "disagree": 0}, "on_each_pair's_order": {"agree": 3, "disagree": 0}, "mean_difference": 1.57, "mean_absolute_difference_as_percent_of_the_mean_size": 1.4, "mean_absolute_difference_in_changes_between_members_as_percent_of_their_mean_size": 11.1}, "CCSD(T) against ωB97M-V": {"on_each_member's_sign": {"agree": 3, "disagree": 0}, "on_each_pair's_order": {"agree": 3, "disagree": 0}, "mean_difference": -0.8, "mean_absolute_difference_as_percent_of_the_mean_size": 1.6, "mean_absolute_difference_in_changes_between_members_as_percent_of_their_mean_size": 22.7}}}, {"quantity": "the saddle point's enthalpy over the separate reactants at 298 K, in kJ/mol", "methods_and_checks": ["Single points, in Gaussian bases, on PBE0-D3(BJ) structures, with shared vibrational and spin–orbit terms. CCSD(T) is in a triple-zeta basis, with MP2's correction to quadruple zeta. A member may never have been made. The check that follows covers only the members that are marked as within it. A check on 9 measured activation energies (of β-hydride elimination from alkyls of B, Al and Ga, and of the decay of SiH4, Si2H6 and GeH4) missed its marks, as only 5 gave a saddle in PBE0. With ωB97M-V added for such saddles, 9 of the same cases give one, and ωB97M-V is off by a mean of 10 kJ/mol (6.3%), and most on Si2H6, whose saddle lies under its products. Its changes between like molecules are 83% off, and too few are clear for a verdict."], "members": [{"member": "SiMe3(nBu)", "ωB97M-V": 358.1, "PBE0-D3(BJ)": 350.9, "r²SCAN-D4": 341.1, "ωB97M(2)": 364.3, "CCSD(T)": 362.2}, {"member": "GeMe3(nBu)", "ωB97M-V": 376.2, "PBE0-D3(BJ)": 366.3, "r²SCAN-D4": 354.8, "ωB97M(2)": 382.9, "CCSD(T)": 381.7}, {"member": "SnMe3(nBu)", "ωB97M-V": 313.3, "PBE0-D3(BJ)": 304.6, "r²SCAN-D4": 288.7, "ωB97M(2)": 318.1, "CCSD(T)": 316.5}], "agreement": {"margin": 4.0, "all methods": {"on_each_member's_sign": {"agree": 3, "disagree": 0}, "on_each_pair's_order": {"agree": 3, "disagree": 0}}, "PBE0-D3(BJ) against ωB97M-V": {"on_each_member's_sign": {"agree": 3, "disagree": 0}, "on_each_pair's_order": {"agree": 3, "disagree": 0}, "mean_difference": -8.6, "mean_absolute_difference_as_percent_of_the_mean_size": 2.5, "mean_absolute_difference_in_changes_between_members_as_percent_of_their_mean_size": 4.3}, "r²SCAN-D4 against ωB97M-V": {"on_each_member's_sign": {"agree": 3, "disagree": 0}, "on_each_pair's_order": {"agree": 3, "disagree": 0}, "mean_difference": -21.0, "mean_absolute_difference_as_percent_of_the_mean_size": 6.0, "mean_absolute_difference_in_changes_between_members_as_percent_of_their_mean_size": 12.1}, "ωB97M(2) against ωB97M-V": {"on_each_member's_sign": {"agree": 3, "disagree": 0}, "on_each_pair's_order": {"agree": 3, "disagree": 0}, "mean_difference": 5.9, "mean_absolute_difference_as_percent_of_the_mean_size": 1.7, "mean_absolute_difference_in_changes_between_members_as_percent_of_their_mean_size": 3.0}, "CCSD(T) against ωB97M-V": {"on_each_member's_sign": {"agree": 3, "disagree": 0}, "on_each_pair's_order": {"agree": 3, "disagree": 0}, "mean_difference": 4.27, "mean_absolute_difference_as_percent_of_the_mean_size": 1.2, "mean_absolute_difference_in_changes_between_members_as_percent_of_their_mean_size": 3.7}}}]}